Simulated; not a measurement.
{"formula": "LaPtAl11", "space_group": "C2/m", "property": "orbital make-up of the electronic states", "method": {"name": "r²SCAN, with Löwdin's projections of the states", "program": "our DFT code", "known_error": "In our tests on 61 crystals, our DFT code and VASP agreed within 0.05 eV on a centre and 1 point on a share nine times in ten, but another choice of orbitals often changes a share by 10 to 60% of itself, and typically moves a centre by 0.1 eV, or by 0.3 for an early metal's d and 0.7 for a metal's p."}, "notes": ["Our DFT code projects the states on free atoms' orbitals, made orthogonal by Löwdin's method, and our own script averages over energy, so counts and shares are approximate.", "A shell's centre is the mean energy of the middle 80% of its filled states, over all its element's atoms, and its marks are the means around their 10% and 90% points. Its count includes its share of the bonds, so a formally empty shell has one too.", "Energies are from the Fermi level, and states are counted down to −12 eV, or −17 for La 5d and Al 3p. A shell may have gaps between its marks, so its centre is a mean and needn't be a level. Weight in a distant band can pull a mark far out, and the centre too.", "Densities of states are of both spins, and are converged to about 5%, except beside narrow peaks and in dips. Those at the Fermi level are averaged over about 0.1 eV, so beside a steep edge they take in its tail.", "The rest of the states lies in shells that aren't named, such as most elements' outer s, or in no orbital, as between the atoms. Most metals' empty p shells aren't projected on, so their neighbours' counts and shares take in part of that weight.", "The d shell of La is wide enough to take in part of the neighbours' states, so its weight in the filled states and at the Fermi level can be too high.", "The f shell of La is empty in the free atom, so its count is mixed in from other states, and its weight in the filled states and at the Fermi level depends much on the projection.", "These states are calculated without spin–orbit coupling, which would split Pt 5d."], "structure": {"cell": {"a": 5.194, "b": 12.75, "c": 7.244, "beta": 110.06}, "sites": [["La", "2a", 0, 0, 0], ["Pt", "2d", 0, 0.5, 0.5], ["Al", "2c", 0, 0, 0.5], ["Al", "4e", 0.25, 0.25, 0], ["Al", "8j", 0.1111, 0.3896, 0.2293], ["Al", "8j", 0.1745, 0.1771, 0.3572]], "relaxed_in": "r²SCAN", "starting_structure": "a calculated one from the Alexandria database"}, "values": {"filled_shells": {"La 5d": {"electrons_per_atom": 2.4, "centre_eV": -2.77, "lower_mark_eV": -6.7, "upper_mark_eV": -0.4}, "La 4f": {"electrons_per_atom": 0.2, "centre_eV": -1.17, "lower_mark_eV": -4.2, "upper_mark_eV": -0.1}, "Pt 5d": {"electrons_per_atom": 9.0, "centre_eV": -4.88, "lower_mark_eV": -6.5, "upper_mark_eV": -2.6}, "Al 3p": {"electrons_per_atom": 2.1, "centre_eV": -4.35, "lower_mark_eV": -8.7, "upper_mark_eV": -0.9}}, "states_at_the_fermi_level_per_eV_per_atom": 0.41, "mean_states_per_eV_per_atom_in_ranges_from_the_fermi_level": {"−1.5 to 0 eV": 0.34, "−0.3 to 0 eV": 0.38, "0 to 0.3 eV": 0.42, "0 to 1.5 eV": 0.46}, "shares_at_the_fermi_level_percent": {"Al 3p": 50, "La 5d": 12, "Pt 5d": 4, "La 4f": 3, "the rest": 30}, "states_at_the_fermi_level_per_eV_per_atom_of_its_element": {"La 5d": 0.67, "La 4f": 0.18, "Pt 5d": 0.22, "Al 3p": 0.24}}, "ground_state": {"method": "r²SCAN", "program": "our DFT code", "energy_above_hull_meV_per_atom": 79, "magnetic_order": "none"}, "notes_on_the_results": {"notes": ["Within 1.5 eV of the Fermi level the density of states, per eV and atom and averaged over about 0.1 eV, is highest (0.54) at the upper end of that range. Within 1.5 eV of the Fermi level it is lowest (0.27) at −1.35 eV."]}, "run_times": {"this_property": ["Our DFT code, r²SCAN single point with density of states (13 atoms, 320 k-points, 2,250-point k-mesh for the density of states): 43 s on 16 vCPUs (AMD EPYC)."]}}